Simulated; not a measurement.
{"formula": "Zn4Te3Se", "space_group": "P-43m", "property": "core-level shift in X-ray photoemission", "of": {"line": "Te 3d", "reference": "NiTe₂, in space group 164"}, "method": {"name": "r²SCAN without spin–orbit coupling, with a core electron taken out of one atom in a supercell of 32 atoms, and the valence electrons relaxed (ΔSCF). Our own script subtracts the reference crystal's result", "program": "VASP 6.6.1, with our DFT code and pydefect 0.10.1 for a charged supercell's images", "known_error": "In our tests on 31 lines of mostly covalent crystals with a gap and no oxygen or halogen, it missed the measured shifts by 0.3 eV on average, usually too high, and by about 0.9 in diamond, AlN and ZnS, while in ionic oxides most shifts were about 1 eV too high."}, "notes": ["The hole leaves the supercell charged. The screening part includes a correction of +0.29 eV for its periodic images, with the electrons' permittivity of 7.5 that our DFT code gives in r²SCAN.", "Counted from the valence band's top, as the known error's measurements of such crystals are too, a shift tells as much of that top as of the atom's charge. Counted from the Fermi level, as most spectra are, the line would lie higher by up to that top's real distance from the conduction band. The top is r²SCAN's, whose error differs between kinds of state, so a small shift between two crystals with unlike tops may be the functional's.", "If the valence band's top is mainly of the p states of Te, spin–orbit coupling would raise it, and the shift with it, by tenths of an eV.", "A positive shift is a higher binding energy than the reference's. The initial-state part is from the level's depth in the ground state, and the screening part is positive where the hole is screened less well than in the reference. Satellites, vibrations and surfaces are left out.", "The level's depth is from the crystal's own cell, and the screening part from two runs of the supercell with the same settings, with the hole and without. There the hole's atom is a species of its own, and the others may have softer PAW files.", "The reference was calculated at its measured structure.", "The remaining notes are on the crystal's structure and ground state.", "The gap in r²SCAN+rVV10 is typically 20 to 30% too narrow, by our tests.", "With spin–orbit coupling a gap in r²SCAN+rVV10 is usually too narrow, so it needn't be nearer the real one than the gap without."], "structure": {"cell": {"a": 5.974}, "sites": [["Zn", "4e", 0.2406, 0.2406, 0.2406], ["Te", "3c", 0, 0.5, 0.5], ["Se", "1a", 0, 0, 0]], "relaxed_in": "r²SCAN+rVV10", "starting_structure": "an ordered model of a disordered alloy, made by putting other elements into a structure from the Materials Project or the Crystallography Open Database and relaxing it with the learned potential PET-OMat"}, "values": {"binding_energy_from_the_valence_band_top_eV": 572.25, "binding_energy_shift_eV": -0.37, "initial_state_part_eV": -1.42, "screening_part_eV": 1.04, "counted_from": "the valence band's top", "reference_counted_from": "the Fermi level"}, "ground_state": {"method": "r²SCAN+rVV10", "program": "our DFT code", "energy_above_hull_meV_per_atom": 18, "magnetic_order": "none"}, "run_times": {"this_property": ["Our DFT code, r²SCAN DFPT permittivity and Born charges with their ground state (8 atoms, 5×5×5 k-mesh, 5×5×5 k-mesh for the density and further k-points of its own for the field's response): 55 s on 4 vCPUs (AMD EPYC).", "pydefect, image-charge correction: 2 s on 4 vCPUs (AMD EPYC).", "Its runs, timed or not, include those on its reference."]}}